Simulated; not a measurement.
{"formula": "Cu2CdSiS4", "space_group": "Pmn2_1", "property": "spin–orbit splittings at the band edges", "method": {"name": "r²SCAN with spin–orbit coupling", "program": "dft", "known_error": "In our tests on 11 semiconductors with no atom heavier than tellurium, r²SCAN's split-off energies were typically 5% under the measured ones (in Carrier and Wei, arXiv:cond-mat/0403409), while its gaps are usually too narrow, and its spin splittings have had only one test against measurement (Sakano et al., arXiv:1205.3005)."}, "notes": ["The bands, and so the gap, were made self-consistent with spin–orbit coupling, with no atom moved.", "The remaining notes are on the crystal's structure and ground state.", "r²SCAN puts Cu's and Ag's filled d levels too high, so such a compound's gap is typically 0.6 to 1.1 eV too narrow, and can close."], "structure": {"cell": {"a": 7.61, "b": 6.439, "c": 6.241}, "sites": [["Cu", "4b", 0.2485, 0.1752, 0], ["Cd", "2a", 0, 0.3469, 0.4969], ["Si", "2a", 0, 0.6809, 0.9934], ["S", "2a", 0, 0.3589, 0.9041], ["S", "2a", 0, 0.7086, 0.3359], ["S", "4b", 0.2238, 0.8405, 0.8653]], "relaxed_in": "r²SCAN", "starting_structure": "a calculated one from the Materials Project"}, "values": {"r²SCAN_gap_without_the_coupling_eV": 1.44, "r²SCAN_gap_with_the_coupling_eV": 1.43, "valence_top_at": "Γ", "conduction_bottom_at": "Γ", "valence_spin_splitting_meV": 1, "valence_spin_splitting_coefficient_α_eV_Å": 0.09, "conduction_spin_splitting_meV": 0, "conduction_spin_splitting_coefficient_α_eV_Å": "under 0.05"}, "measured": ["Measured: band gap 2.45 eV (wurtz-stannite, 300 K, indirect).", "Measured: band gap 2.45 eV (orthorhombic)."], "ground_state": {"method": "r²SCAN", "program": "dft", "energy_above_hull_meV_per_atom": 0, "magnetic_order": "none"}, "notes_on_the_results": {"notes": ["Without the coupling, neither edge is a threefold level that lies clear of the other bands, so no split-off energy is given.", "Spins at the valence edge: the band's two branches lie within 1 meV of each other. Near Γ they part by 2αk, with a linear coefficient α of 0.09 eV Å along [1 0 0] and next to nothing across it. The spins keep mostly to one axis, along [0 1 0]. Their component along it makes up 91% of their squared length, with each direction of k weighted by its splitting squared.", "Spins at the conduction edge: the band's two branches lie within 1 meV of each other. Near Γ they have no splitting that is linear in k, or one with a coefficient under 0.05 eV Å."]}, "run_times": {"this_property": ["r²SCAN+SOC single point with band energies (16 atoms, 36 k-points, with a search for the band edges): 9.2 min on 16 vCPUs (AMD EPYC)."]}}